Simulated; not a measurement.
{"formula": "CdZn7Se8", "space_group": "F-43m", "property": "barrier to an ion's migration", "of": {"ion": "Zn", "charge": 2, "mechanism": "interstitial", "path": "the easiest"}, "method": {"name": "r²SCAN in a supercell, on paths from nudged elastic bands in the learned potential PET-MAD", "program": "The DFT code, with UPET 0.3.1 and ASE 3.30 for the paths", "known_error": "For insulators' own interstitials we have compared only four barriers with measurements, and plain r²SCAN was 0.2 to 0.4 eV too low for F in three fluorites, and 0.06 for Ag in AgBr."}, "notes": ["The barrier is the least energy, above the lowest form of one isolated interstitial, at which the hops that were found join into an endless path. The energy to make the interstitial, its binding to other defects, and zero-point motion are left out.", "The supercell has 64 atoms and repeats every 11.5 Å, with the crystal's lattice held. The interstitial is made by adding Zn²⁺, against a uniform background charge, so no polaron goes with it.", "The potential's own values and the hops' lengths come from structures that the learned potential PET-MAD relaxed and DFT didn't. The potential was trained on r²SCAN, and has no notion of charge.", "Within one search, any second potential only recalculates the energies, with no atom moved, and its figures aren't given here.", "The search follows a limited number of forms and hops, and can miss a lower path.", "Fixed settings of the search for hops, unless a run says otherwise: BFGS relaxes the defect's forms to 0.015 eV/Å or for 150 steps, whichever comes first. A band starts with 5 to 9 images between its ends, and has springs of 1 eV/Å² and the improved tangent. FIRE moves it to 0.3 eV/Å or for 25 steps, and then, with its top image climbing and looser limits for the others, to 0.04 eV/Å or for 80 steps. A band that passes a resting place is split there. A top image that hasn't settled is then moved on its own, by BFGS. A hop is given up if its ends relax to other places, if over 0.12 eV/Å is left on its top image, or if an atom jumps over 2.2 Å between images. In a larger cell BFGS relaxes each form and saddle to 0.01 eV/Å or for 110 steps, with a saddle kept from moving along its band. Any band still running 120 minutes into the search is stopped, and so is any relaxation at 180 minutes.", "Fixed settings of DFT's correction of a hop: it takes up to 10 quasi-Newton steps, which start from the potential's force constants and move no atom over 0.2 Å. They end once the next is predicted to change the energy by under 0.02 eV, or 0.06 after the last that is allowed, and that change is added. A saddle whose first forces reach 0.15 eV/Å (rms) is also tested by a step off it, if any step is left.", "The remaining notes are on the crystal's structure and ground state.", "The gap in r²SCAN is typically 20 to 30% too narrow, by our tests."], "caution": "Some of these results are doubtful; see the notes after them.", "structure": {"cell": {"a": 11.452}, "sites": [["Cd", "4a", 0, 0, 0], ["Zn", "4b", 0.5, 0.5, 0.5], ["Zn", "24g", 0.0007, 0.25, 0.25], ["Se", "16e", 0.3749, 0.3749, 0.3749], ["Se", "16e", 0.8692, 0.8692, 0.8692]], "relaxed_in": "r²SCAN", "starting_structure": "an ordered model of a disordered alloy, made by putting other elements into a structure from the Materials Project or the Crystallography Open Database and relaxing it with the learned potential PET-OMat"}, "values": {"barrier_eV": 0.74, "path_crosses_the_crystal": "in all three directions", "hops_calculated_in_DFT": [{"between": "form A and form D", "length_Å": 2.41, "direction": "along ⟨111⟩", "saddle_above_the_lowest_form_eV": 0.7}, {"between": "form B and form D", "length_Å": 2.51, "direction": "along ⟨111⟩", "saddle_above_the_lowest_form_eV": 0.74}], "energy_above_the_lowest_form_eV": {"form A": 0.0, "form B": 0.19, "form C": 0.26, "form D": 0.7}, "neighbours_of_the_moving_ion": {"at_the_limiting_saddle": "3 Se at 2.53 to 2.58 Å and 4 Zn at 2.64 to 3.01 Å", "nearest_other_atom_there": "Se at 3.02 Å", "nearest_Se_there_had_they_not_moved": "2.55 to 2.64 Å"}, "by_the_learned_potential_alone": {"barrier_without_size_correction_eV": null, "energies_along_the_limiting_hop_without_size_correction_eV": [0.17, 0.34, 0.54, 0.67, 0.72, 0.66, 0.59], "limiting_hop_bows_by_Å": 0.0}}, "ground_state": {"method": "r²SCAN", "program": "dft", "energy_above_hull_meV_per_atom": 12, "magnetic_order": "none"}, "notes_on_the_results": {"notes": ["As the potential relaxes it in this supercell, without DFT, the interstitial can rest in several forms. Form A is at (0.25, 0.25, 0.75), with 4 Se at 2.42 Å and 6 Zn at 3.01 Å. Form B, which is 0.17 eV higher, is at (0.00, 0.00, 0.25), with 4 Se at 2.49 Å and 1 Cd at 3.04 Å. Form C, which is 0.23 eV higher, is at (0.25, 0.75, 0.75), with 4 Se at 2.48 Å and 6 Zn at 2.99 Å. Form D, which is 0.59 eV higher, is at (0.63, 0.13, 0.13), with 6 Se at 2.74 to 2.93 Å and 4 Zn at 2.65 Å.", "For the lowest interstitial and 1 of the other forms, DFT's energy is that of a structure which the potential relaxed and DFT didn't, since DFT's forces on it were already small.", "The barrier isn't corrected for the strain between the defect and its periodic copies, which is often worth 0.1 eV. The potential's correction, from a cell of 256 atoms (19.8 Å), wasn't applied, since its energies, on structures that it relaxed and DFT didn't, shift there against each other by up to 0.18 eV, which is more than strain would explain, so the cell's size may matter more than usual.", "On the potential's interstitial and saddle, r²SCAN found forces of 0.09 eV/Å (rms). Relaxing the saddle in r²SCAN moved atoms by up to 0.31 Å. That took 2 steps for the saddle.", "The potential's own barrier has no value, since the interstitial's forms shift against each other by 0.18 eV between supercells of 64 and 256 atoms. Taken as they stand, its energies give 0.72 eV in this supercell."]}, "run_times": {"this_property": ["The learned potential PET-MAD, relaxations and nudged elastic bands for an interstitial's hops (65 atoms, at least 4 paths, minima and saddles relaxed again with 257 atoms): 4.0 min on 16 vCPUs (AMD EPYC).", "The learned potential PET-MAD, finite-difference Hessian to precondition DFT's steps, 6 runs (65 atoms): 34 to 42 s each on 4 vCPUs (Intel Xeon), summing to 3.7 min.", "r²SCAN single point, 13 runs (65 atoms, 1 k-point, charged cell): 29 to 43 s each on 4 vCPUs (AMD EPYC), summing to 7.5 min.", "Together these used 1.8 vCPU-hours."]}}